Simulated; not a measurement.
{"formula": "LaCo3Ga2", "space_group": "P6/mmm", "property": "electric field gradients and quadrupole couplings", "method": {"name": "r²SCAN", "program": "dft", "known_error": "In our tests on 74 crystals, none a known magnet or with a U, 83 quadrupole couplings lay typically 10% from the measured ones, but small ones can be far off, and in four salts with nearly degenerate d orbitals Fe's Mössbauer splittings were mostly 1.6 to 3 times too large."}, "notes": ["The gradients are for atoms at rest. Vzz is the tensor's principal value of largest size. A coupling is the size of eQVzz/h, for the isotope's tabulated quadrupole moment Q (Stone, IAEA, INDC(NDS)-0833, 2021).", "The gradients are those of the magnetic state, whose order, uneven filling of the orbitals or slight distortion can give a site a gradient or an asymmetry that the structure's symmetry forbids. Where it makes a site's atoms differ, the largest is given. An NQR line leaves out the hyperfine field of that order, which would split it.", "The remaining notes are on the crystal's structure and ground state.", "A crystal with this formula and space group has been made, but this one began from another, predicted structure, and needn't have the same arrangement of atoms.", "r²SCAN puts the magnetic metals Cr, Fe and Co too low in energy beside many of their compounds, so one that has been made can seem unstable, most of all where that element is among its competing phases.", "r²SCAN can give a metal moments that are too large, or that the real one lacks, and can choose the wrong order."], "caution": "Some of these results are doubtful; see the notes after them.", "structure": {"cell": {"a": 5.379, "c": 3.786}, "sites": [["La", "1a", 0, 0, 0], ["Co", "3g", 0.5, 0, 0.5], ["Ga", "2c", "1/3", "2/3", 0]], "relaxed_in": "r²SCAN", "starting_structure": "a calculated one from the Alexandria database"}, "values": {"sites": {"La": {"Vzz_1e21_V_per_m2": 7.06, "asymmetry": 0.0, "isotope": "139La", "quadrupole_coupling_size_MHz": 35.2, "highest_NQR_line_MHz": 7.54}, "Co": {"Vzz_1e21_V_per_m2": 4.84, "asymmetry": 0.95, "isotope": "59Co", "quadrupole_coupling_size_MHz": 49.1, "highest_NQR_line_MHz": 9.5}, "Ga": {"Vzz_1e21_V_per_m2": -5.56, "asymmetry": 0.0, "Vzz_axis": "along c", "isotope": "69Ga", "quadrupole_coupling_size_MHz": 23.0, "highest_NQR_line_MHz": 11.5}}}, "ground_state": {"method": "r²SCAN", "program": "dft", "energy_above_hull_meV_per_atom": 176, "magnetic_order": "antiferromagnetic"}, "notes_on_the_results": {"notes": ["By Löwdin's projections, Ga's p orbital along the axis of Vzz holds 0.94 electrons, and the two across it 0.80 each on average. These counts move charge from anions to cations, so they compare only between sites with like neighbours, and to about 0.03 electron. In our tests an imbalance of under 0.2 electron followed the gradient poorly.", "At La and Co, a coarser mesh of k-points may change the gradient by up to a quarter, or by 0.04 × 10²¹ V/m² where it is small.", "Where the asymmetry is near 1, Vzz's sign and axis say little.", "The remaining notes are on the crystal's structure and ground state.", "Another structure of this formula, one built by analogy with a form of CeCo₃Ga₂, in space group P-62m, lies 29 meV per atom below the crystal."]}, "run_times": {"this_property": ["r²SCAN single point with electric field gradients, 2 runs (12 atoms, spin-polarised): 31 s (567 k-points) and 36 s (1,296 k-points) on 16 vCPUs (Intel Xeon).", "r²SCAN single point (12 atoms, 567 k-points, spin-polarised): 12 s on 16 vCPUs (AMD EPYC).", "Together these used 21 vCPU-minutes."]}}